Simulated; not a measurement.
{"subject": "Diffusion of Ti in place of Si, with one Si vacancy, along the (114)[1-10] symmetric tilt boundary of MoSi2 (C11b)", "series": ["Vacancies, alone or with a guest, diffusing along the (114)[1-10] symmetric tilt boundary of MoSi2 (C11b), in which the moving element changes", "Diffusion of Ti in place of Si, with one Si vacancy, along grain boundaries of MoSi2 (C11b), in which the boundary changes"], "method": "Plane-wave PAW r²SCAN, at a cutoff of 450 eV, with no spin–orbit coupling, zero-point energy, tunnelling or entropy. The periodic cell has 144 sites and one defect, 9.1 Å from its images. Its size is fixed, as are the atoms at its second boundary, 12.0 Å away. The perfect crystal's cell has 81 sites, and meshes that are about as dense. The perfect crystal's lowest form was also relaxed in r²SCAN in a cell of 432 sites. That changes its lowest energy by -0.54 eV in r²SCAN, -0.45 eV in PBEsol and -0.45 eV in RPBE, and the segregation energies count from there. The perfect crystal's barriers are still the smaller cell's. A learned potential proposed the defect's forms and the hops between them, some of several atoms at once, within about 4.5 Å of the boundary. An optimiser of ours then relaxed on r²SCAN's forces the forms that might be lowest, and the forms and saddles of the lowest routes, aiming at 0.03 eV/Å, on 4 k-points and with a Gaussian smearing of 0.25 eV. Those runs had no spin. It passed by those of the host's hops that the potential, corrected by the case's DFT results, put about 0.3 eV or more under their route's top. For some lesser hop it found only a path that stays under the route's top, and no saddle. Hops in which atoms pass from site to site in a ring round the cell, or that take an antisite about half its width from the rest of the defect, were left out. Each relaxed hop was traced from end to end, in steps that move no atom by more than about 1 Å, so a short one may have no points but its ends and its top. No frequencies were calculated. Each energy is a single point on 29 k-points, with a search for lower electronic states, extrapolated from a smearing of 0.15 eV. There the program solves a few k-points and interpolates to the rest, and the search's trials take a coarser mesh. The other methods are such single points on r²SCAN's deciding structures, on 29 k-points, scaled to their own volume of MoSi2: PBEsol (330 eV, lengths × 0.9978) and RPBE (330 eV, lengths × 1.0101). Lengths, charges and moments are r²SCAN's. A route is a chain of hops that carries Ti on without end, at least partly along the named direction, and its migration barrier is its highest point over that defect's lowest form. A guest and its vacancy or extra atom travel together, within about half the cell's width, so routes on which they part are left out. Of the host's atoms only Si was sent from site to site, so forms and routes with antisites weren't sought, though any that turned up count. They could raise or lower the barrier. Each migration barrier counts from the lowest state in its own cell, so where the boundary binds the mover it can have a higher one than the crystal and still carry more.", "known_errors": "In random cases without a gap, a second search, twice as hard and on another potential, changed the easiest direction's value by 0.03 eV on average (2% of the mean value), and by over 0.1 eV in 4 of 32, and the other direction's by 0.02 eV on average (1% of the mean value), and by over 0.1 eV in 3 of 32. In tests, mostly of metals' grain boundaries, a new search in a cell of about twice the area changed the easiest direction's value by 0.15 eV on average (8% of the mean value), and by over 0.1 eV in 7 of 12, and the other direction's by 0.13 eV on average (6% of the mean value), and by over 0.1 eV in 3 of 11. One ordered boundary or interface at 0 K isn't a real one, which is more disordered and has many routes. In MoSi2 and WSi2 a defect's energy can converge slowly with the cell's size. So a weak binding's sign may differ at a lower coverage. ", "lab_check": "Too few measurements could be compared to pass or fail our migration barriers in conducting compounds. The mean error of r²SCAN was 1.56 eV for 3 loosely measured activation energies of guests in films of TiN (205% of their size, with all of ours too high). Such measurements disagree widely, and a film may have open gaps between its grains.", "clean_boundary": {"method": "r²SCAN", "crystal": "C11b", "disorientation_deg": 81.73, "energy_J_m2": 1.927, "excess_volume_A": 0.18, "work_of_separation_J_m2": 3.55, "roomiest_hole_radius_A": 2.0, "roomiest_hole_radius_in_the_bulk_A": 1.73, "repeat_in_coincidence_cells": 1, "found_by": "A search of 1,201 trials on interatomic potentials, ranked by the learned PET-MAD, varied the grains' slide, the boundary's number of atoms and its repeat, at the crystal's composition. r²SCAN relaxed the lowest candidates, and this is the lowest of those that ended soundly, or the simplest that ties with it."}, "doubts": ["Some of these results are doubtful; see the notes after them."], "in_the_perfect_crystal": [{"defect": "Ti in place of Si, with one Si vacancy", "searched": {"PET-MAD": {"starts": 42, "forms": 11, "paths": 26}, "r²SCAN": {"forms": 2, "paths": 2, "further_tops_looked_at": 1}}, "forms": [{"form": "A", "Ti": {"neighbours_A": {"Mo": [2.48, 2.57, 2.81, 2.81, 3.22], "Si": [2.59, 2.59, 2.75, 2.75, 2.82, 2.96]}, "next_atom_beyond_those_A": 3.61, "Voronoi_volume_A3": 16.1, "from_the_nearest_Si_site_A": 0.62, "Bader_charge_e": 1.31}, "emptiest_Si_site_before_it_was_emptied": {"neighbours_A": {"Si": [2.58, 2.63, 2.63, 2.63, 2.63, 3.2, 3.2, 3.2, 3.2], "Mo": [2.6, 2.6, 2.6, 2.6, 2.62]}, "next_atom_beyond_those_A": 4.11, "Voronoi_volume_A3": 13.4}, "nearest_atom_to_that_site_now_A": 2.01, "Ti_to_that_A": 2.01, "over_the_lowest_form_eV": {"r²SCAN": 0.0}}, {"form": "B", "Ti": {"neighbours_A": {"Si": [2.62, 2.62, 2.62, 2.67, 2.67, 3.17, 3.17, 3.28], "Mo": [2.63, 2.65, 2.65, 2.69, 2.69]}, "next_atom_beyond_those_A": 4.04, "Voronoi_volume_A3": 14.1, "from_the_nearest_Si_site_A": 0.06, "Bader_charge_e": 1.27}, "emptiest_Si_site_before_it_was_emptied": {"neighbours_A": {"Si": [2.58, 2.63, 2.63, 2.63, 2.63, 3.2, 3.2, 3.2, 3.2], "Mo": [2.6, 2.6, 2.6, 2.6, 2.62]}, "next_atom_beyond_those_A": 4.11, "Voronoi_volume_A3": 13.4}, "nearest_atom_to_that_site_now_A": 2.48, "Ti_to_that_A": 3.16, "over_the_lowest_form_eV": {"r²SCAN": 0.77}}], "main_hops": [{"hop": 1, "between_forms": ["A", "A"], "atoms_that_move_A": [["Ti", 1.4]], "Ti_at_the_top": {"neighbours_A": {"Mo": [2.46, 2.46], "Si": [2.6, 2.61, 2.61, 2.61]}, "next_atom_beyond_those_A": 3.2, "Voronoi_volume_A3": 16.7, "Bader_charge_e": 1.3}, "top_over_its_two_ends_eV": {"r²SCAN": [0.23, 0.23]}, "top_over_the_lowest_form_eV": {"r²SCAN": 0.23}}, {"hop": 2, "between_forms": ["A", "B"], "atoms_that_move_A": [["Si", 2.45]], "Si_at_the_top": {"neighbours_A": {"Mo": [2.37, 2.44, 2.83], "Si": [2.44, 2.52, 2.81], "Ti": [2.68]}, "next_atom_beyond_those_A": 3.13, "Voronoi_volume_A3": 16.3, "Bader_charge_e": -0.08}, "top_over_its_two_ends_eV": {"r²SCAN": [1.11, 0.34]}, "top_over_the_lowest_form_eV": {"r²SCAN": 1.11}}], "lowest_route_in_any_direction": {"hops_in_a_repeat": 10, "repeat_A": 4.53, "highest_hop": 2, "migration_barrier_eV": {"r²SCAN": 1.11, "PBEsol": 1.11, "RPBE": 1.05}}}], "at_the_boundary": [{"defect": "Ti in place of Si, with one Si vacancy", "searched": {"PET-MAD": {"starts": 292, "forms": 288, "paths": 961}, "r²SCAN": {"forms": 40, "paths": 22, "further_tops_looked_at": 35}}, "forms": [{"form": "A", "Ti": {"height_A": 0.48, "neighbours_A": {"Mo": [2.65, 2.84, 2.85, 3.03, 3.04, 3.13, 3.15], "Si": [2.74, 2.77, 3.02, 3.04, 3.1, 3.11, 3.34, 3.37, 3.48, 3.5]}, "next_atom_beyond_those_A": 3.9, "Voronoi_volume_A3": 17.5, "from_the_nearest_Si_site_A": 0.72, "Bader_charge_e": 1.3}, "emptiest_Si_site_before_it_was_emptied": {"height_A": 0.24, "neighbours_A": {"Si": [2.28, 2.34, 2.5, 2.51, 2.7], "Mo": [2.46, 2.52, 2.66]}, "next_atom_beyond_those_A": 2.99, "Voronoi_volume_A3": 13.2}, "nearest_atom_to_that_site_now_A": 1.59, "Ti_to_that_A": 1.68, "host_atoms_well_off_their_sites": 2, "over_the_lowest_form_eV": {"r²SCAN": 0.0}}, {"form": "B", "Ti": {"height_A": 0.44, "neighbours_A": {"Si": [2.71, 2.74, 3.0, 3.11, 3.13, 3.14, 3.29, 3.4], "Mo": [2.81, 2.85, 2.9, 2.92, 3.09, 3.13, 3.16]}, "next_atom_beyond_those_A": 3.54, "Voronoi_volume_A3": 18.0, "from_the_nearest_Si_site_A": 0.82, "Bader_charge_e": 1.3}, "emptiest_Si_site_before_it_was_emptied": {"height_A": 0.24, "neighbours_A": {"Si": [2.28, 2.34, 2.5, 2.51, 2.7], "Mo": [2.46, 2.52, 2.66]}, "next_atom_beyond_those_A": 2.99, "Voronoi_volume_A3": 13.2}, "nearest_atom_to_that_site_now_A": 1.56, "Ti_to_that_A": 1.56, "over_the_lowest_form_eV": {"r²SCAN": 0.05}}, {"form": "C", "Ti": {"height_A": 0.81, "neighbours_A": {"Si": [2.46, 2.66, 2.69, 2.69, 3.04, 3.07], "Mo": [2.6, 2.74, 2.85, 3.15]}, "next_atom_beyond_those_A": 3.24, "Voronoi_volume_A3": 16.7, "from_the_nearest_Si_site_A": 0.72, "Bader_charge_e": 1.26}, "emptiest_Si_site_before_it_was_emptied": {"height_A": 1.65, "neighbours_A": {"Si": [2.39, 2.54, 2.59, 2.62, 2.7, 2.82, 3.11, 3.15], "Mo": [2.54, 2.55, 2.55, 2.77]}, "next_atom_beyond_those_A": 3.59, "Voronoi_volume_A3": 13.4}, "nearest_atom_to_that_site_now_A": 1.99, "Ti_to_that_A": 2.31, "over_the_lowest_form_eV": {"r²SCAN": 1.37}}, {"form": "D", "Ti": {"height_A": 1.72, "neighbours_A": {"Si": [2.46, 2.5, 2.52, 2.62, 2.82, 2.85], "Mo": [2.57, 2.63, 2.73, 2.75]}, "next_atom_beyond_those_A": 3.22, "Voronoi_volume_A3": 14.0, "from_the_nearest_Si_site_A": 0.3, "Bader_charge_e": 1.21}, "emptiest_Si_site_before_it_was_emptied": {"height_A": 0.24, "neighbours_A": {"Si": [2.28, 2.34, 2.5, 2.51, 2.7], "Mo": [2.46, 2.52, 2.66]}, "next_atom_beyond_those_A": 2.99, "Voronoi_volume_A3": 13.2}, "nearest_atom_to_that_site_now_A": 1.54, "Ti_to_that_A": 3.89, "host_atoms_well_off_their_sites": 2, "over_the_lowest_form_eV": {"r²SCAN": 1.68}}, {"form": "E", "Ti": {"height_A": 2.03, "neighbours_A": {"Mo": [2.6, 2.6, 2.64, 2.69, 2.75], "Si": [2.67, 2.67, 2.68, 2.69, 2.7, 2.93, 3.13, 3.17, 3.23]}, "next_atom_beyond_those_A": 4.04, "Voronoi_volume_A3": 13.9, "from_the_nearest_Si_site_A": 0.06, "Bader_charge_e": 1.3}, "emptiest_Si_site_before_it_was_emptied": {"height_A": 0.24, "neighbours_A": {"Si": [2.28, 2.34, 2.5, 2.51, 2.7], "Mo": [2.46, 2.52, 2.66]}, "next_atom_beyond_those_A": 2.99, "Voronoi_volume_A3": 13.2}, "nearest_atom_to_that_site_now_A": 1.64, "Ti_to_that_A": 3.65, "host_atoms_well_off_their_sites": 1, "over_the_lowest_form_eV": {"r²SCAN": 2.16}}, {"form": "F", "Ti": {"height_A": 0.19, "neighbours_A": {"Si": [2.32, 2.46, 2.52, 2.6, 2.61], "Mo": [2.55, 2.78, 2.78, 2.95]}, "next_atom_beyond_those_A": 3.11, "Voronoi_volume_A3": 14.6, "from_the_nearest_Si_site_A": 0.27, "Bader_charge_e": 1.14}, "emptiest_Si_site_before_it_was_emptied": {"height_A": 1.99, "neighbours_A": {"Mo": [2.52, 2.56, 2.59, 2.71, 2.72], "Si": [2.67, 2.68, 2.68, 2.68, 2.94]}, "next_atom_beyond_those_A": 3.19, "Voronoi_volume_A3": 14.4}, "nearest_atom_to_that_site_now_A": 2.45, "Ti_to_that_A": 3.45, "over_the_lowest_form_eV": {"r²SCAN": 3.81}}], "main_hops": [{"hop": 1, "between_forms": ["one that isn't listed", "one that isn't listed"], "atoms_that_move_A": [["Si", 1.93], ["Ti", 1.54], ["Si", 1.04]], "Ti_at_the_top": {"height_A": 1.85, "neighbours_A": {"Mo": [2.52, 2.72, 2.81], "Si": [2.54, 2.55, 2.56, 2.59, 2.68, 2.7, 2.92]}, "next_atom_beyond_those_A": 3.2, "Voronoi_volume_A3": 14.6, "Bader_charge_e": 1.24}, "top_over_the_lowest_form_eV": {"r²SCAN": 2.69}}, {"hop": 2, "between_forms": ["C", "D"], "atoms_that_move_A": [["Ti", 2.52], ["Si", 1.74], ["Si", 1.69]], "Ti_at_the_top": {"height_A": 1.0, "neighbours_A": {"Si": [2.29, 2.44, 2.54, 2.58], "Mo": [2.66, 2.7, 2.87]}, "next_atom_beyond_those_A": 2.97, "Voronoi_volume_A3": 15.3, "Bader_charge_e": 1.19}, "top_over_its_two_ends_eV": {"r²SCAN": [1.34, 1.03]}, "top_over_the_lowest_form_eV": {"r²SCAN": 2.71}}, {"hop": 3, "between_forms": ["F", "E"], "atoms_that_move_A": [["Ti", 3.51], ["Si", 1.2]], "Ti_at_the_top": {"height_A": 0.67, "neighbours_A": {"Mo": [2.26, 2.53, 2.85], "Si": [2.36, 2.62]}, "next_atom_beyond_those_A": 2.95, "Voronoi_volume_A3": 17.1, "Bader_charge_e": 1.12}, "top_over_its_two_ends_eV": {"r²SCAN": [1.02, 2.66]}, "top_over_the_lowest_form_eV": {"r²SCAN": 4.82}}], "lowest_route_along_[1-10]": {"hops_in_a_repeat": 12, "repeat_A": {"[1-10]": 4.53, "[22-1]": 0.0}, "highest_hop": 2, "migration_barrier_eV": {"r²SCAN": 2.71, "PBEsol": 2.58, "RPBE": 2.46}}, "lowest_route_along_[22-1]": {"hops_in_a_repeat": 16, "repeat_A": {"[1-10]": 2.26, "[22-1]": 5.98}, "highest_hop": 3, "migration_barrier_eV": {"r²SCAN": 4.82, "PBEsol": 4.7, "RPBE": 4.49}}}], "result": {"in the perfect crystal": {"migration_barrier_eV": {"r²SCAN": 1.11, "PBEsol": 1.11, "RPBE": 1.05}}, "along [1-10]": {"migration_barrier_eV": {"r²SCAN": 2.71, "PBEsol": 2.58, "RPBE": 2.46}}, "along [22-1]": {"migration_barrier_eV": {"r²SCAN": 4.82, "PBEsol": 4.7, "RPBE": 4.49}}, "segregation_energy_eV_negative_if_bound": {"r²SCAN": -3.3, "PBEsol": -3.34, "RPBE": -3.05}, "easiest_top_over_the_lowest_state_in_the_perfect_crystal_eV": {"r²SCAN": -0.59, "PBEsol": -0.76, "RPBE": -0.58}, "easiest_direction_less_the_perfect_crystal_eV": {"r²SCAN": 1.6, "PBEsol": 1.46, "RPBE": 1.42}, "agreement": "The methods agree on the sign. In r²SCAN, PBEsol and RPBE the migration barrier is higher along the boundary. They span 0.18 eV, or 11% of the largest.", "with_the_segregation_energy_counted": {"about": "That difference plus the segregation energy is the change in the activation energy of the flux that this defect carries, while it's dilute and in equilibrium with the perfect crystal. A strongly bound one soon fills its sites, and then gains less. Another defect may carry more.", "easiest_direction_less_the_perfect_crystal_eV": {"r²SCAN": -1.7, "PBEsol": -1.87, "RPBE": -1.63}, "agreement": "The methods agree on the sign. In r²SCAN, PBEsol and RPBE that flux has a lower activation energy along the boundary. They span 0.24 eV, or 13% of the largest."}, "log10_rates": {"about": "The common logarithm of (kT/h) exp(−E/kT), per second, with that migration barrier as E. The prefactor is assumed, and entropies and correlation are left out, so it may be off by a few powers of ten. It's for a defect that is already there.", "at_100_C": {"easiest direction": {"r²SCAN": -23.7, "PBEsol": -22.0, "RPBE": -20.3, "spread": 3.4}, "perfect crystal": {"r²SCAN": -2.1, "PBEsol": -2.1, "RPBE": -1.3, "spread": 0.8}}, "at_400_C": {"easiest direction": {"r²SCAN": -7.1, "PBEsol": -6.2, "RPBE": -5.3, "spread": 1.8}, "perfect crystal": {"r²SCAN": 4.8, "PBEsol": 4.8, "RPBE": 5.3, "spread": 0.5}}}}, "structures": {"of": "Ti in place of Si, with one Si vacancy, at the boundary, relaxed in r²SCAN", "cell_A": [[6.792, -5.9819, 0.0], [6.792, 5.9819, 0.0], [0.0, 0.0, 24.0344]], "boundary_at_z_A": 12.02, "symbols": "Mo Mo Mo Mo Mo Mo Si Si Si Si Si Si Si Si Si Si Si Si Si Si Si Si Si Si Mo Mo Mo Mo Mo Mo Mo Mo Mo Mo Mo Mo Mo Mo Mo Mo Mo Mo Mo Mo Mo Mo Mo Mo Mo Mo Mo Mo Mo Mo Mo Mo Mo Mo Mo Mo Mo Mo Mo Mo Mo Mo Si Si Si Si Si Si Si Si Si Si Si Si Si Si Si Si Si Si Si Si Si Si Si Si Si Si Si Si Si Si Si Si Si Si Si Si Si Si Si Si Si Si Si Si Si Si Si Si Si Si Si Si Si Si Si Si Si Si Si Si Si Si Si Si Si Si Si Si Si Si Si Si Si Si Si Si Ti", "lowest_form_A": [[0.06, 5.03, 0.49], [-0.24, 0.86, 22.92], [4.58, 5.03, 0.49], [4.29, 0.86, 22.92], [9.11, 5.03, 0.49], [8.82, 0.86, 22.92], [0.8, 2.63, 0.24], [2.66, 1.52, 0.98], [2.45, 4.25, 1.65], [2.05, 0.12, 22.04], [-0.24, 3.44, 22.35], [2.27, 4.42, 23.31], [5.33, 2.63, 0.24], [7.18, 1.52, 0.98], [6.98, 4.25, 1.65], [6.58, 0.12, 22.04], [4.29, 3.44, 22.35], [6.79, 4.42, 23.31], [9.86, 2.63, 0.24], [11.71, 1.52, 0.98], [11.51, 4.25, 1.65], [11.11, 0.12, 22.04], [8.82, 3.44, 22.35], [11.32, 4.42, 23.31], [0.23, 0.78, 2.07], [2.45, 2.52, 3.52], [0.18, 4.23, 5.0], [-2.1, 5.95, 6.48], [2.42, 1.68, 7.98], [0.14, 3.38, 9.44], [2.42, 5.12, 10.95], [2.24, 0.95, 12.51], [2.11, 5.2, 14.08], [-0.15, 3.43, 15.54], [2.1, 1.73, 17.01], [4.35, 0.04, 18.48], [-0.18, 4.33, 19.98], [2.08, 2.62, 21.43], [4.76, 0.78, 2.07], [6.97, 2.52, 3.52], [4.71, 4.23, 5.0], [2.43, 5.94, 6.49], [6.94, 1.67, 7.99], [4.67, 3.4, 9.46], [6.94, 5.17, 10.94], [6.79, 0.8, 12.49], [6.64, 5.21, 14.05], [4.38, 3.42, 15.55], [6.63, 1.74, 16.98], [8.88, 0.04, 18.49], [4.34, 4.32, 19.98], [6.61, 2.63, 21.42], [9.28, 0.78, 2.07], [11.5, 2.52, 3.52], [9.23, 4.23, 5.0], [6.96, 5.94, 6.48], [11.48, 1.67, 7.97], [9.2, 3.37, 9.43], [11.46, 5.16, 10.9], [11.33, 0.94, 12.47], [11.16, 5.15, 14.03], [8.91, 3.44, 15.52], [11.16, 1.74, 17.0], [13.41, 0.04, 18.49], [8.87, 4.32, 19.98], [11.13, 2.63, 21.42], [0.16, 3.35, 2.56], [0.2, 5.94, 3.02], [2.44, 5.09, 4.06], [0.18, 1.66, 4.5], [2.43, 0.8, 5.52], [2.44, 3.38, 5.99], [0.16, 2.52, 7.01], [0.16, 5.11, 7.49], [2.41, 4.24, 8.5], [0.16, 0.81, 8.93], [0.14, 5.88, 10.04], [2.34, 2.58, 10.42], [0.09, 1.64, 11.3], [2.99, 3.35, 12.67], [-0.1, 1.66, 13.69], [2.05, 2.6, 14.64], [2.13, -0.01, 15.0], [-0.17, 0.86, 16.06], [2.12, 4.32, 16.5], [-0.17, 5.18, 17.5], [-0.17, 2.6, 17.98], [2.08, 3.45, 19.01], [2.08, 0.88, 19.48], [-0.19, 1.74, 20.48], [2.07, 5.19, 20.92], [4.69, 3.35, 2.56], [4.73, 5.94, 3.02], [6.97, 5.09, 4.06], [4.7, 1.66, 4.5], [6.96, 0.81, 5.53], [6.96, 3.38, 6.0], [4.7, 2.53, 7.02], [4.69, 5.1, 7.48], [6.95, 4.24, 8.53], [4.68, 0.82, 8.93], [4.65, 5.93, 9.99], [6.92, 2.61, 10.52], [4.65, 1.64, 11.3], [4.93, 4.42, 12.11], [4.55, 1.63, 13.66], [6.65, 2.65, 14.46], [6.64, -0.06, 14.95], [4.38, 0.86, 16.05], [6.62, 4.3, 16.46], [4.37, 5.17, 17.5], [4.36, 2.61, 17.96], [6.61, 3.45, 19.0], [6.61, 0.89, 19.47], [4.34, 1.74, 20.48], [6.59, 5.19, 20.92], [9.22, 3.35, 2.56], [9.25, 5.94, 3.02], [11.5, 5.09, 4.06], [9.23, 1.66, 4.5], [11.49, 0.8, 5.52], [11.49, 3.38, 5.98], [9.21, 2.54, 7.03], [9.21, 5.1, 7.49], [11.45, 4.26, 8.49], [9.2, 0.81, 8.94], [9.21, 5.91, 10.01], [11.52, 2.56, 10.35], [9.04, 1.6, 11.33], [10.58, 3.35, 12.32], [8.65, 4.43, 12.9], [8.91, 1.68, 13.68], [11.23, 2.61, 14.57], [11.15, -0.03, 14.98], [8.9, 0.88, 16.06], [11.16, 4.3, 16.49], [8.88, 5.17, 17.5], [8.88, 2.6, 17.97], [11.14, 3.45, 19.01], [11.14, 0.88, 19.48], [8.87, 1.74, 20.48], [11.12, 5.19, 20.92], [-0.0, 4.13, 12.49]], "top_of_the_easiest_route_A": [[0.06, 5.03, 0.49], [-0.24, 0.86, 22.92], [4.58, 5.03, 0.49], [4.29, 0.86, 22.92], [9.11, 5.03, 0.49], [8.82, 0.86, 22.92], [0.8, 2.63, 0.24], [2.66, 1.52, 0.98], [2.45, 4.25, 1.65], [2.05, 0.12, 22.04], [-0.24, 3.44, 22.35], [2.27, 4.42, 23.31], [5.33, 2.63, 0.24], [7.18, 1.52, 0.98], [6.98, 4.25, 1.65], [6.58, 0.12, 22.04], [4.29, 3.44, 22.35], [6.79, 4.42, 23.31], [9.86, 2.63, 0.24], [11.71, 1.52, 0.98], [11.51, 4.25, 1.65], [11.11, 0.12, 22.04], [8.82, 3.44, 22.35], [11.32, 4.42, 23.31], [0.27, 0.78, 2.07], [2.5, 2.51, 3.52], [0.26, 4.22, 5.0], [-2.0, 5.93, 6.48], [2.53, 1.66, 7.98], [0.28, 3.39, 9.46], [2.67, 5.15, 10.86], [2.38, 0.83, 12.45], [1.98, 5.18, 14.04], [-0.28, 3.48, 15.65], [2.02, 1.75, 17.0], [4.28, 0.05, 18.5], [-0.23, 4.33, 19.99], [2.06, 2.63, 21.43], [4.8, 0.78, 2.06], [7.03, 2.51, 3.51], [4.78, 4.22, 5.0], [2.53, 5.93, 6.47], [7.07, 1.66, 7.96], [4.8, 3.36, 9.43], [7.14, 5.09, 10.92], [6.79, 0.89, 12.46], [6.46, 5.16, 14.02], [4.28, 3.45, 15.51], [6.54, 1.75, 16.99], [8.82, 0.05, 18.5], [4.3, 4.33, 19.98], [6.58, 2.63, 21.43], [9.33, 0.78, 2.06], [11.56, 2.51, 3.52], [9.32, 4.22, 5.0], [7.06, 5.93, 6.48], [11.61, 1.66, 7.97], [9.33, 3.34, 9.44], [11.6, 5.13, 10.87], [11.24, 0.96, 12.51], [11.0, 5.14, 14.07], [8.81, 3.45, 15.53], [11.05, 1.75, 17.04], [13.34, 0.05, 18.47], [8.82, 4.34, 19.98], [11.11, 2.63, 21.44], [0.19, 3.35, 2.56], [0.24, 5.94, 3.01], [2.51, 5.08, 4.05], [0.24, 1.65, 4.5], [2.52, 0.8, 5.52], [2.53, 3.36, 5.98], [0.28, 2.51, 7.0], [0.28, 5.08, 7.48], [2.57, 4.22, 8.47], [0.3, 0.83, 9.0], [0.26, 5.89, 9.99], [2.52, 2.54, 10.44], [0.13, 1.5, 11.63], [1.01, 4.0, 11.89], [1.85, 2.58, 14.42], [1.98, 0.08, 14.98], [-0.26, 0.95, 15.97], [2.02, 4.29, 16.47], [-0.24, 5.19, 17.51], [-0.24, 2.6, 18.01], [2.03, 3.46, 19.01], [2.02, 0.9, 19.48], [-0.22, 1.74, 20.49], [2.04, 5.19, 20.92], [4.72, 3.35, 2.56], [4.77, 5.94, 3.01], [7.04, 5.09, 4.06], [4.77, 1.66, 4.5], [7.05, 0.79, 5.51], [7.05, 3.37, 5.98], [4.8, 2.52, 7.02], [4.8, 5.09, 7.49], [7.07, 4.25, 8.48], [4.8, 0.8, 8.92], [4.9, 5.89, 10.04], [7.09, 2.53, 10.33], [4.56, 1.56, 11.31], [6.03, 3.31, 12.25], [4.11, 4.41, 13.0], [4.38, 1.68, 13.68], [6.6, 2.62, 14.56], [6.51, -0.03, 14.95], [4.27, 0.87, 16.06], [6.53, 4.33, 16.48], [4.28, 5.18, 17.5], [4.28, 2.61, 17.97], [6.55, 3.46, 19.01], [6.56, 0.89, 19.48], [4.3, 1.74, 20.48], [6.56, 5.2, 20.92], [9.25, 3.35, 2.56], [9.3, 5.94, 3.01], [11.57, 5.08, 4.05], [9.3, 1.66, 4.49], [11.58, 0.79, 5.51], [11.58, 3.37, 5.98], [9.33, 2.52, 7.01], [9.32, 5.09, 7.48], [11.59, 4.24, 8.48], [9.36, 0.8, 8.9], [9.34, 5.88, 10.0], [11.7, 2.48, 10.37], [9.06, 1.53, 11.29], [10.31, 3.4, 12.05], [8.62, 4.47, 13.1], [8.87, 1.69, 13.68], [11.09, 2.54, 14.66], [11.07, 0.02, 15.0], [8.79, 0.86, 16.06], [11.06, 4.32, 16.53], [8.8, 5.19, 17.5], [8.81, 2.61, 17.99], [11.08, 3.46, 19.02], [11.08, 0.88, 19.5], [8.83, 1.74, 20.48], [11.09, 5.2, 20.93], [-0.88, 3.38, 13.02]]}, "notes_on_the_results": {"doubts": ["For Ti in place of Si, with one Si vacancy, at the boundary: in this narrow cell it can travel through its periodic image, by a closed row of displaced atoms or by leaving a part of itself behind, which is no lone defect's route. Such forms, and the hops whose proposed paths do so, were set aside. "]}, "run_times": ["search for forms and paths on the learned potential PET-MAD, 2 runs (143 atoms): 1,426 to 3,465 s each on 16 vCPUs (AMD EPYC, Intel Xeon).", "r²SCAN relaxations of forms, paths and saddles in the DFT code, 20 runs (143 atoms): 15 to 249 s each on one H100.", "force constants on the learned potential PET-MAD, from which DFT's optimiser starts, 16 runs (143 atoms): 41 to 306 s each on 8 vCPUs (AMD EPYC, Intel Xeon).", "search for forms and paths on the learned potential PET-MAD, 22 runs (80 to 143 atoms): 2 to 1,449 s each on 8 vCPUs (AMD EPYC, Intel Xeon).", "r²SCAN single point, with a search for lower electronic states, in the DFT code, 11 runs (143 to 432 atoms): 27 to 101 s each on one H100.", "PBEsol stresses of the perfect crystal, for its lattice, in the DFT code (3 atoms): 20 s on 16 vCPUs (AMD EPYC).", "PBEsol single point, with a search for lower electronic states, in the DFT code, 8 runs (143 to 432 atoms): 16 to 28 s each on one H100.", "RPBE stresses of the perfect crystal, for its lattice, in the DFT code (3 atoms): 19 s on 16 vCPUs (AMD EPYC).", "RPBE single point, with a search for lower electronic states, in the DFT code, 8 runs (143 to 432 atoms): 16 to 31 s each on one H100.", "r²SCAN single point, with a search for lower electronic states, in the DFT code (144 atoms): 28 s on one H200.", "r²SCAN relaxations of forms, paths and saddles in the DFT code, 3 runs (80 atoms): 220 to 320 s each on 8 vCPUs (AMD EPYC 9755).", "r²SCAN single point, with a search for lower electronic states, in the DFT code, 6 runs (80 to 81 atoms): 231 to 427 s each on 8 vCPUs (AMD EPYC, AMD EPYC 9755).", "PBEsol single point, with a search for lower electronic states, in the DFT code, 4 runs (80 to 81 atoms): 120 to 135 s each on 8 vCPUs (AMD EPYC, AMD EPYC 9755).", "RPBE single point, with a search for lower electronic states, in the DFT code, 4 runs (80 to 81 atoms): 118 to 150 s each on 8 vCPUs (AMD EPYC, AMD EPYC 9755, Intel Xeon).", "r²SCAN relaxation (80 atoms): 73 s on 8 vCPUs (AMD EPYC 9755).", "rev-vdW-DF2 stresses of the perfect crystal, for its lattice, in the DFT code (3 atoms): 36 s on 16 vCPUs (Intel Xeon).", "rev-vdW-DF2 single point, with a search for lower electronic states, in the DFT code, 2 runs (80 to 81 atoms): 190 to 227 s each on 8 vCPUs (AMD EPYC 9755, Intel Xeon).", "r²SCAN relaxation (431 atoms): 18 s on one H100.", "rev-vdW-DF2 single point, with a search for lower electronic states, in the DFT code, 2 runs (431 to 432 atoms): 26 to 33 s each on one H100."]}